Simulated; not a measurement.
{"formula": "Ca2HfZrO6", "space_group": "P2_1/c", "property": "point defect", "of": {"defect": "interstitial H"}, "method": {"name": "r²SCAN supercell at one k-point, searched from several starting structures in PBEsol, corrected for its size, and set against HSE06's band edges", "program": "VASP 6.6.1, with our DFT code for the band edges and the permittivity, and pydefect 0.10.1 for the correction", "known_error": "Hydrogen's levels were 0.07 eV from measured ones on average in eight semiconductors, though in wide gaps it came out deep where a shallow state is also seen; formation energies were 0.5 eV off for Schottky and Frenkel pairs, nearly all in halides, and a like calculation of neutral oxygen vacancies was 0.8 eV off."}, "notes": ["Charges from +1 to −3 were calculated, in a supercell of 80 atoms whose images lie 11.1 Å apart. There, at one mean-value k-point, away from Γ, VASP relaxed 16 defect structures with PBEsol, and then, with r²SCAN, the best at each charge that the defect held. A relaxation stops, often at its first step in the second functional, once it is predicted to gain under 4 meV more in the first or 8 meV in the second, and that gain is counted. One that runs out of steps may have up to 50 meV left. The size correction (after Kumagai and Oba) uses a static permittivity of 27 to 45 by axis.", "A charge more negative than −1 would be unusual for this defect, and isn't counted. Its last electrons may be trapped on the host's atoms beside it. Whether a charge more negative than −1 is stable isn't known, since that turns on an energy that this method can't give.", "Only its likeliest places were calculated, so a lower one may have been missed. Only the nearest neighbours are listed, so longer bonds may be left out. HSE06 often makes so wide a gap too narrow, by a few tenths of an eV or, in the widest, by over 2 eV, so levels may lie further from one edge or both than is given, and one just inside the true gap may be missed. The edges' error also passes into the formation energies of charged states, and of those with a shallow or localised carrier.", "The remaining notes are on the crystal's structure and ground state.", "The gap in r²SCAN is typically 20 to 30% too narrow, by our tests."], "caution": "Some of these results are doubtful; see the notes after them.", "values": {"host_band_gap_eV": 5.86, "stable_charges": [1, -1], "further_charges_may_be_stable": true, "transition_levels": [{"charges": "+1/-1", "above_valence_band_eV": 4.31, "below_conduction_band_eV": 1.55}], "formation_energy_with_fermi_level_at_valence_band_top_eV": {"+1": -2.03, "-1": 6.59}, "formation_energy_with_fermi_level_in_mid_gap_eV": 0.9, "growth_for_these_energies": {"favours_the_defect": "most", "chemical_potentials_from_elements_at_0_K_eV": {"H": -0.71}, "in_equilibrium_with": ["H₂ gas at 1000 K and 1 bar"]}}, "structure": {"cell": {"a": 5.567, "b": 5.753, "c": 9.737, "beta": 124.85}, "sites": [["Ca", "4e", 0.2367, 0.051, 0.7501], ["Hf", "2a", 0, 0, 0], ["Zr", "2d", 0.5, 0, 0.5], ["O", "4e", 0.1407, 0.2016, 0.4436], ["O", "4e", 0.2449, 0.6998, 0.444], ["O", "4e", 0.3549, 0.0401, 0.2489]], "relaxed_in": "r²SCAN", "starting_structure": "a calculated one from the Alexandria database"}, "ground_state": {"method": "r²SCAN", "program": "our DFT code", "energy_above_hull_meV_per_atom": 0, "magnetic_order": "none"}, "notes_on_the_results": {"notes": ["Aligned by the mean electrostatic potential, HSE06's valence-band top lies 0.73 eV below r²SCAN's, and its conduction-band bottom 0.33 eV above r²SCAN's, whose gap is 4.79 eV with the supercell's settings. These values leave out spin–orbit coupling, which narrows the ground state's gap by 0.03 eV. Unless it is said below, a deep level stays put while those edges move, so its depth changes by that edge's shift.", "The level (+1/−1) takes more than one electron at once (negative U), and there the charge 0 lies 1.11 eV higher with its electron self-trapped (and its self-interaction taken out).", "At a charge of +1, it has 1 O at 1.01 Å. At a charge of −1, it has 1 Zr at 2.05 Å, 1 Hf at 2.11 Å, 3 O at 2.14 to 2.22 Å and 2 Ca at 2.27 to 2.39 Å. At a charge of −2, with one unpaired electron and 44% of the atoms' spin on one Zr, it has 1 Zr at 1.99 Å, 1 Hf at 2.00 Å, 3 O at 2.15 to 2.25 Å and 2 Ca at 2.31 to 2.35 Å, and one O atom has moved 0.7 Å away from it.", "These further numbers aren't settled. The distortion that traps the electron costs 0.96 eV, so that its light would peak at 4.46 eV.", "These numbers aren't settled, and are only for information. With the Fermi level at the valence-band top, the formation energy came out at 12.31 eV at a charge of −2. Counted from the valence-band top, the runs put the level (−1/−2) at 5.71 eV.", "With the Fermi level at the valence-band top, the formation energy is 3.39 eV at a charge of 0. By these runs that charge is never stable.", "H₂ is taken as no richer than at 1000 K and 1 bar, and all else is at 0 K. Steam and hydrogen's other gaseous compounds are counted only as solids at 0 K, so in a crystal that hydrogen reduces easily the true formation energy is higher. With the Fermi level less than 2.03 eV above the valence-band top its energy is below zero, so it would form until it had pushed the Fermi level back."]}, "run_times": {"this_property": ["Our DFT code, r²SCAN single point (20 atoms, 36 k-points): 16 s on 4 vCPUs (Intel Xeon).", "Our DFT code, HSE06 single point with band energies (20 atoms, 24 k-points, bands at 3 k-points): 71 s on 16 vCPUs (AMD EPYC).", "Our DFT code, r²SCAN single point with band energies (20 atoms, 72 k-points, bands at 4 k-points): 28 s on 4 vCPUs (Intel Xeon).", "Our DFT code, r²SCAN DFPT Γ-point phonons, permittivity and Born charges with their ground state (20 atoms, 36 k-points, further k-points of its own for the field's response): 61 s on 16 vCPUs (AMD EPYC).", "pydefect, finite-size charge corrections, 24 runs: 2 to 3 s each on 4 vCPUs (AMD EPYC), summing to 50 s.", "Its runs, timed or not, include those on the perfect crystal, and any on an element, but not those behind its hull of competing phases."]}}